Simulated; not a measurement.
{"formula": "Nb4Rh", "space_group": "Fmmm", "property": "plasma frequency and Fermi velocity", "method": {"name": "r²SCAN", "program": "The DFT code and BoltzTraP2 26.3.1", "known_error": "In our tests on 28 metals, its plasma frequencies missed the measured ones by 13% in the median and were mostly too high, most of all in the magnets Fe and FeSn, at 1.7 and 2.6 times the measured."}, "notes": ["BoltzTraP2 interpolated the bands from 1013 irreducible k-points. The sums over the Fermi surface are at 300 K, without spin–orbit coupling. The plasma frequency is Drude's, unscreened. All electrons are taken to have one mean free path λ, which isn't calculated. Correlations that make electrons heavier are left out."], "values": {"plasma_frequency_eV": 5.7, "rms_fermi_velocity_1e5_m_per_s": 4.41, "resistivity_times_mean_free_path_1e-16_ohm_m2": 7.32, "lowest_plasma_frequency_eV": 4.52, "highest_plasma_frequency_eV": 6.79, "resistivity_times_mean_free_path_along_best_axis_1e-16_ohm_m2": 4.89, "resistivity_times_mean_free_path_along_worst_axis_1e-16_ohm_m2": 12.7}, "structure": {"cell": {"a": 3.398, "b": 4.489, "c": 22.453}, "sites": [["Nb", "8i", 0, 0, 0.197], ["Nb", "8i", 0, 0, 0.4081], ["Rh", "4a", 0, 0, 0]], "relaxed_in": "r²SCAN", "starting_structure": "a calculated one from the Materials Project"}, "ground_state": {"method": "r²SCAN", "program": "dft", "energy_above_hull_meV_per_atom": 111, "magnetic_order": "none"}, "notes_on_the_results": {"notes": ["The plasma frequency is 6.79 eV along a, 5.56 along b and 4.52 along c, with a root mean square of 5.70. On their own k-mesh, these sums have 1.09 states per eV and atom at the Fermi level.", "The resistivity times λ is 4.89 × 10⁻¹⁶ Ω m² along a, 7.88 along b and 12.7 along c, with a harmonic mean of 7.32."]}, "run_times": {"this_property": ["r²SCAN single point with band energies, 4 runs (5 atoms, 513 k-points): from 7 s (bands at 160 k-points) to 20 s (bands at 320 k-points) on 4 vCPUs, summing to 55 s.", "r²SCAN single point with band energies (5 atoms, 513 k-points, bands at 1,013 k-points): 16 s on 16 vCPUs (Intel Xeon).", "BoltzTraP2, band interpolation and Boltzmann transport, 3 runs (5 atoms, 7 bands): from 11 s (160 irreducible k-points) to 11 s (1,013 irreducible k-points) on 4 vCPUs (AMD EPYC), summing to 33 s.", "Together these used 10 vCPU-minutes."]}}